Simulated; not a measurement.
{"formula": "YWO4Cl", "space_group": "C2/m", "property": "orbital make-up of the electronic states", "method": {"name": "r²SCAN, with Löwdin's projections of the states", "program": "our DFT code", "known_error": "In our tests on 61 crystals, our DFT code and VASP agreed within 0.05 eV on a centre and 1 point on a share nine times in ten, but another choice of orbitals often changes a share by 10 to 60% of itself, and typically moves a centre by 0.1 eV, or by 0.3 for an early metal's d and 0.7 for a metal's p."}, "notes": ["Our DFT code projects the states on free atoms' orbitals, made orthogonal by Löwdin's method, and our own script averages over energy, so counts and shares are approximate.", "A shell's centre is the mean energy of the middle 80% of its filled states, over all its element's atoms, and its marks are the means around their 10% and 90% points. Its count includes its share of the bonds, so a formally empty shell has one too.", "What a shell has below the lowest energy that is counted, as in the 2s bands of N, O and F, is left out, so its count can be short.", "Energies are from the valence-band top, and states are counted down to −12 eV. A shell may have gaps between its marks, so its centre is a mean and needn't be a level. Weight in a distant band can pull a mark far out, and the centre too.", "The shares of the highest filled and the lowest empty state are means over any states that are degenerate with them. Those within 0.3 eV can differ, since a flatter band nearby can outweigh that state.", "The rest of the states lies in shells that aren't named, such as most elements' outer s, or in no orbital, as between the atoms. Most metals' empty p shells aren't projected on, so their neighbours' counts and shares take in part of that weight.", "The d shell of Y is wide enough to take in part of the neighbours' states, so its weight in the filled states can be too high.", "These states are calculated without spin–orbit coupling, which would split W 5d.", "The remaining notes are on the crystal's structure and ground state.", "In a wide-gap oxide of Ti, V, Nb, Ta, Mo or W, the gap in r²SCAN is typically 0 to 15% below the measured edge of absorption, by our tests."], "structure": {"cell": {"a": 10.268, "b": 7.257, "c": 6.866, "beta": 107.57}, "sites": [["Y", "4i", 0.2228, 0, 0.1154], ["W", "4i", 0.3633, 0, 0.7336], ["O", "4i", 0.297, 0, 0.4662], ["O", "4i", 0.4563, 0, 0.1945], ["O", "8j", 0.1999, 0.3093, 0.1555], ["Cl", "4i", 0.0106, 0, 0.7649]], "relaxed_in": "r²SCAN", "starting_structure": "a calculated one from the Materials Project"}, "values": {"filled_shells": {"Y 4d": {"electrons_per_atom": 1.1, "centre_eV": -3.18, "lower_mark_eV": -5.0, "upper_mark_eV": -1.1}, "W 5d": {"electrons_per_atom": 3.1, "centre_eV": -4.5, "lower_mark_eV": -5.2, "upper_mark_eV": -3.4}, "O 2p": {"electrons_per_atom": 4.8, "centre_eV": -2.95, "lower_mark_eV": -4.9, "upper_mark_eV": -1.2}, "Cl 3p": {"electrons_per_atom": 5.5, "centre_eV": -1.02, "lower_mark_eV": -2.3, "upper_mark_eV": -0.3}}, "shares_within_0.3_eV_of_the_valence_band_top_percent": {"Cl 3p": 93, "Y 4d": 3, "O 2p": 2, "the rest": 1}, "shares_within_0.3_eV_of_the_conduction_band_bottom_percent": {"W 5d": 52, "Y 4d": 24, "O 2p": 20, "Cl 3p": 2, "the rest": 3}, "shares_of_the_highest_filled_state_percent": {"Cl 3p": 93, "Y 4d": 3, "O 2p": 2, "the rest": 1}, "shares_of_the_lowest_empty_state_percent": {"W 5d": 51, "Y 4d": 28, "O 2p": 17, "Cl 3p": 2, "the rest": 2}}, "ground_state": {"method": "r²SCAN", "program": "our DFT code", "energy_above_hull_meV_per_atom": 0, "magnetic_order": "none"}, "run_times": {"this_property": ["Our DFT code, r²SCAN single point with density of states (14 atoms, 100 k-points, 900-point k-mesh for the density of states): 26 s on 16 vCPUs (AMD EPYC)."]}}